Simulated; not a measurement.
{"formula": "Y5Sc4Pt4", "space_group": "I4/m", "property": "orbital make-up of the electronic states", "method": {"name": "r²SCAN, with Löwdin's projections of the states", "program": "our DFT code", "known_error": "In our tests on 61 crystals, our DFT code and VASP agreed within 0.05 eV on a centre and 1 point on a share nine times in ten, but another choice of orbitals often changes a share by 10 to 60% of itself, and typically moves a centre by 0.1 eV, or by 0.3 for an early metal's d and 0.7 for a metal's p."}, "notes": ["Our DFT code projects the states on free atoms' orbitals, made orthogonal by Löwdin's method, and our own script averages over energy, so counts and shares are approximate.", "A shell's centre is the mean energy of the middle 80% of its filled states, over all its element's atoms, and its marks are the means around their 10% and 90% points. Its count includes its share of the bonds, so a formally empty shell has one too.", "Energies are from the Fermi level, and states are counted down to −12 eV, or −17 for Y 4d and Sc 3d. A shell may have gaps between its marks, so its centre is a mean and needn't be a level. Weight in a distant band can pull a mark far out, and the centre too.", "Densities of states are of both spins, and are converged to about 5%, except beside narrow peaks and in dips. Those at the Fermi level are averaged over about 0.1 eV, so beside a steep edge they take in its tail.", "The rest of the states lies in shells that aren't named, such as most elements' outer s, or in no orbital, as between the atoms. Most metals' empty p shells aren't projected on, so their neighbours' counts and shares take in part of that weight.", "The d shells of Y and Sc are wide enough to take in part of the neighbours' states, so their weight in the filled states and at the Fermi level can be too high.", "These states are calculated without spin–orbit coupling, which would split Pt 5d."], "caution": "The crystal's structure or ground state is in some doubt; see the notes after the results.", "values": {"filled_shells": {"Y 4d": {"electrons_per_atom": 2.0, "centre_eV": -1.85, "lower_mark_eV": -4.2, "upper_mark_eV": -0.2}, "Sc 3d": {"electrons_per_atom": 1.8, "centre_eV": -1.67, "lower_mark_eV": -4.1, "upper_mark_eV": -0.2}, "Pt 5d": {"electrons_per_atom": 9.0, "centre_eV": -3.63, "lower_mark_eV": -4.0, "upper_mark_eV": -3.1}}, "states_at_the_fermi_level_per_eV_per_atom": 1.0, "mean_states_per_eV_per_atom_in_ranges_from_the_fermi_level": {"−1.5 to 0 eV": 0.7, "−0.3 to 0 eV": 1.15, "0 to 0.3 eV": 0.93, "0 to 1.5 eV": 0.97}, "shares_at_the_fermi_level_percent": {"Y 4d": 43, "Sc 3d": 30, "Pt 5d": 4, "the rest": 23}, "states_at_the_fermi_level_per_eV_per_atom_of_its_element": {"Y 4d": 1.12, "Sc 3d": 0.98, "Pt 5d": 0.11}}, "structure": {"cell": {"a": 11.509, "c": 4.567}, "sites": [["Y", "2a", 0, 0, 0], ["Y", "8h", 0.3095, 0.3719, 0], ["Sc", "8h", 0.1038, 0.5943, 0], ["Pt", "8h", 0.0789, 0.2576, 0]], "relaxed_in": "r²SCAN", "starting_structure": "a calculated one from the Alexandria database"}, "ground_state": {"method": "r²SCAN", "program": "our DFT code", "energy_above_hull_meV_per_atom": 53, "magnetic_order": "ferromagnetic"}, "notes_on_the_results": {"notes": ["Within 1.5 eV of the Fermi level the density of states, per eV and atom and averaged over about 0.1 eV, is highest (1.52) at the upper end of that range. Within 1.5 eV of the Fermi level it is lowest (0.35) at −1.05 eV.", "The remaining notes are on the crystal's structure and ground state.", "DFT often gives a metal weak moments that the real one lacks, so this one's may not be real."]}, "run_times": {"this_property": ["Our DFT code, r²SCAN single point with density of states (13 atoms, 9×9×9 k-mesh, 16×16×16 k-mesh for the density of states, spin-polarised): 4.0 min on 16 vCPUs (AMD EPYC)."]}}